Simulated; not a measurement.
{"formula": "CaMn2AsO4", "space_group": "C2", "property": "band gap", "method": {"name": "HSE06, without phonons or spin–orbit coupling", "program": "dft", "known_error": "In our tests on eight chalcogenides of divalent manganese, HSE06 missed the measured gap by 0.3 eV on average, and was about 1 eV too narrow in the one oxide."}, "notes": ["Those differ slightly, which adds to the error of any difference between the runs, and can by itself fail a check.", "Whether the gap is direct is judged in the zone of the magnetic cell, which is twice as large as the crystal's primitive cell and folds its bands.", "The remaining notes are on the crystal's structure and ground state.", "r²SCAN+U can choose the wrong magnetic order, or give one to a crystal that really has none."], "values": {"band_gap_eV": 2.18, "gap_type": "indirect", "least_direct_gap_eV": 2.47, "sizes_of_the_largest_moments_within_atomic_spheres_μB": {"Mn": 4.09}}, "structure": {"cell": {"a": 8.593, "b": 9.77, "c": 6.273, "beta": 124.76}, "sites": [["Ca", "4c", 0.2481, 0, 0.2799], ["Mn", "4c", 0.015, 0.7102, 0.2649], ["Mn", "4c", 0.1924, 0.4115, 0.1615], ["As", "4c", 0.0659, 0.2069, 0.7438], ["O", "4c", 0.0206, 0.4953, 0.2598], ["O", "4c", 0.0864, 0.0256, 0.8149], ["O", "4c", 0.196, 0.7312, 0.6669], ["O", "4c", 0.1983, 0.7614, 0.1526]], "relaxed_in": "r²SCAN+U (U = 1.7 eV on Mn)", "starting_structure": "a calculated one from the Alexandria database"}, "ground_state": {"method": "r²SCAN+U", "program": "dft", "energy_above_hull_meV_per_atom": 163, "band_gap_eV": 1.51, "magnetic_order": "antiferromagnetic"}, "notes_on_the_results": {"notes": ["The remaining notes are on the crystal's structure and ground state.", "The crystal's relaxation began in space group C2/c with 16 atoms in the primitive cell, and didn't keep that symmetry."]}, "run_times": {"this_property": ["HSE06 single point with band energies (32 atoms, 18 k-points, bands at 4 k-points, spin-polarised): 3.0 min on 16 vCPUs (Intel Xeon).", "PBEsol+U single point (32 atoms, 9 k-points, spin-polarised): 23 s on 4 vCPUs (Intel Xeon).", "PBEsol+U single point (32 atoms, 9 k-points, spin-polarised): 17 s on 16 vCPUs (Intel Xeon).", "HSE06 single point with band energies, 2 runs (32 atoms, 18 k-points, bands at 4 k-points, spin-polarised): 11 to 13 min each on 16 vCPUs (Intel Xeon).", "PBEsol+U search for the lowest filling of the orbitals (32 atoms, 9 k-points, spin-polarised, light settings): 29 s on 4 vCPUs (Intel Xeon).", "Together these used 7.4 vCPU-hours."]}}